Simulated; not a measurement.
{"formula": "Ag2AuSnTe4", "space_group": "I-42m", "property": "orbital make-up of the electronic states", "method": {"name": "r²SCAN+rVV10, with Löwdin's projections of the states", "program": "our DFT code", "known_error": "In our tests on 61 crystals, our DFT code and VASP agreed within 0.05 eV on a centre and 1 point on a share nine times in ten, but another choice of orbitals often changes a share by 10 to 60% of itself, and typically moves a centre by 0.1 eV, or by 0.3 for an early metal's d and 0.7 for a metal's p."}, "notes": ["Our DFT code projects the states on free atoms' orbitals, made orthogonal by Löwdin's method, and our own script averages over energy, so counts and shares are approximate.", "A shell's centre is the mean energy of the middle 80% of its filled states, over all its element's atoms, and its marks are the means around their 10% and 90% points. Its count includes its share of the bonds, so a formally empty shell has one too.", "Energies are from the Fermi level, and states are counted down to −12 eV, or −17 for Sn 5s, Sn 5p, Te 5s and Te 5p. A shell may have gaps between its marks, so its centre is a mean and needn't be a level. Weight in a distant band can pull a mark far out, and the centre too.", "Densities of states are of both spins, and are converged to about 5%, except beside narrow peaks and in dips. Those at the Fermi level are averaged over about 0.1 eV, so beside a steep edge they take in its tail.", "The rest of the states lies in shells that aren't named, such as most elements' outer s, or in no orbital, as between the atoms. Most metals' empty p shells aren't projected on, so their neighbours' counts and shares take in part of that weight.", "These states are calculated without spin–orbit coupling, which would split Au 5d, Sn 5p and Te 5p."], "values": {"filled_shells": {"Ag 4d": {"electrons_per_atom": 9.8, "centre_eV": -4.17, "lower_mark_eV": -4.9, "upper_mark_eV": -2.5}, "Au 5d": {"electrons_per_atom": 9.7, "centre_eV": -3.97, "lower_mark_eV": -4.9, "upper_mark_eV": -1.7}, "Sn 5s": {"electrons_per_atom": 1.4, "centre_eV": -7.97, "lower_mark_eV": -12.1, "upper_mark_eV": -4.5}, "Sn 5p": {"electrons_per_atom": 2.2, "centre_eV": null, "lower_mark_eV": null, "upper_mark_eV": -1.5}, "Te 5s": {"electrons_per_atom": 1.8, "centre_eV": -11.41, "lower_mark_eV": -12.1, "upper_mark_eV": -6.9}, "Te 5p": {"electrons_per_atom": 4.5, "centre_eV": -2.79, "lower_mark_eV": -5.2, "upper_mark_eV": -0.5}}, "states_at_the_fermi_level_per_eV_per_atom": 0.46, "mean_states_per_eV_per_atom_in_ranges_from_the_fermi_level": {"−1.5 to 0 eV": 0.66, "−0.3 to 0 eV": 0.62, "0 to 0.3 eV": 0.32, "0 to 1.5 eV": 0.21}, "shares_at_the_fermi_level_percent": {"Te 5p": 74, "Ag 4d": 11, "Au 5d": 9, "Sn 5p": 2, "Te 5s": 1, "the rest": 4}, "states_at_the_fermi_level_per_eV_per_atom_of_its_element": {"Ag 4d": 0.2, "Au 5d": 0.33, "Sn 5s": 0.015, "Sn 5p": 0.059, "Te 5s": 0.006, "Te 5p": 0.68}}, "structure": {"cell": {"a": 6.267, "c": 12.948}, "sites": [["Ag", "4d", 0, 0.5, 0.25], ["Au", "2a", 0, 0, 0], ["Sn", "2b", 0, 0, 0.5], ["Te", "8i", 0.2435, 0.2435, 0.1258]], "relaxed_in": "r²SCAN+rVV10", "starting_structure": "a calculated one from the Alexandria database"}, "ground_state": {"method": "r²SCAN+rVV10", "program": "our DFT code", "energy_above_hull_meV_per_atom": 75, "magnetic_order": "none"}, "notes_on_the_results": {"notes": ["Part of Sn 5p lies far down, among the s bands, which pull its lower mark down to −11.4 eV, and can pull its centre too, which comes out at −4.29 eV, so neither is given as a value.", "Within 1.5 eV of the Fermi level the density of states, per eV and atom and averaged over about 0.1 eV, is highest (0.92) at −1.05 eV. It stays above half of that from −1.38 to +0.03 eV. Within 1.5 eV of the Fermi level it is lowest (0.016) at +0.65 eV."]}, "run_times": {"this_property": ["Our DFT code, r²SCAN+rVV10 single point with density of states (8 atoms, 7×7×7 k-mesh, 12×12×12 k-mesh for the density of states): 41 s on 16 vCPUs (AMD EPYC)."]}}